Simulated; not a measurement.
{"formula": "Y2ZnAl2", "space_group": "Immm", "property": "optical response and colour of a metal", "method": {"name": "r²SCAN", "program": "dft", "known_error": "In our tests on 21 metals, its reflectance near 633 nm missed the measured one by 4 percentage points in the median, but by 19 to 28 in copper, TiN and AuAl₂, and in an earlier test by 38 in VN."}, "notes": ["The spectrum is that of independent particles, without local fields or spin–orbit coupling. The free electrons' damping isn't calculated, but taken as 0.1 eV. The transitions between bands are smeared by 0.1 eV, and their lifetimes, which would smooth peaks and dips, are left out.", "A reflectance is a flat surface's at normal incidence, and the colour is that of its mirror reflection in daylight. They and ε are means over polarisations. The film is free-standing and has that mean ε, and the sunlight is AM1.5G. The sphere is far smaller than the wavelength, and a value for a range is a mean over photon energy. The dip is the lowest clear local minimum from 390 to 750 nm, and its place is only rough.", "These are the figures of the magnetic order that is given, and can change much with that order. The plasma energy and colour can be far off if the moments are false.", "The lowest plasmon is taken as the first energy at which ε₁ rises through zero with an ε₂ under 2, or under 5 if that zero is sharp. The strongest peak of energy loss can lie far higher. Over 8 eV ε₁ often grazes zero, so the plasmon can be many eV wide, and another zero could have counted. Its energy hasn't been tested against measurement."], "caution": "The crystal's structure or ground state is in some doubt; see the notes after the results.", "structure": {"cell": {"a": 4.158, "b": 5.699, "c": 9.388}, "sites": [["Y", "4i", 0, 0, 0.295], ["Zn", "2b", 0, 0.5, 0.5], ["Al", "4g", 0, 0.2603, 0]], "relaxed_in": "r²SCAN", "starting_structure": "a calculated one from the Alexandria database"}, "values": {"unscreened_plasma_energy_of_free_electrons_eV": 3.87, "least_unscreened_plasma_energy_over_polarisations_eV": 2.42, "polarisation_of_plasmon_and_onset": "along a", "lowest_plasmon_eV": 13.41, "interband_onset_eV": null, "reflectance_percent": {"450 nm": 44, "550 nm": 51, "633 nm": 56, "650 nm": 56}, "permittivity_at_633_nm": {"ε1": -4.0, "ε2": 18}, "dip_in_reflectance": {"wavelength_nm": 420, "reflectance_percent": 43}, "interband_ε2": {"0.5 eV": 31, "0.75 eV": 30, "1 eV": 31, "1.25 eV": 29, "1.5 eV": 20, "2 eV": 17, "3 eV": 12, "5 eV": 8.0}, "plasmonic_quality_−ε1/ε2_at_633_nm": 0.22, "colour_CIELAB": {"L*": 77, "a*": 3, "b*": 7, "C*": 8}, "sunlight_absorbed_by_an_opaque_piece_percent": 45, "daylight_through_a_10_nm_film_percent": 33, "width_of_hyperbolic_range_eV": 0.0, "absorption_of_a_small_sphere_in_water_um2_per_um3": {"400 to 700 nm": 18, "700 to 1350 nm": 5.4}, "mean_interband_ε2_from_800_to_2500_nm": 28}, "ground_state": {"method": "r²SCAN", "program": "dft", "energy_above_hull_meV_per_atom": 81, "magnetic_order": "ferromagnetic"}, "notes_on_the_results": {"notes": ["The free electrons' plasma energy is 3.87 eV (4.6 along a, 4.2 along b and 2.4 along c). The plasmon is given for light polarised along a, where the crystal conducts best. That polarisation's ε₁ first rises through zero at 2.45 eV, but with an ε₂ of 9.5 that is too damped to count as a plasmon. The lowest zero that is sharp, or has little loss, is the plasmon at 13.41 eV.", "For light polarised along a, the ε₂ of the transitions between bands is already over 1 at 0.3 eV, the lowest energy that is looked at, so no onset is given. A clear window, in which it stays under 1 just above the plasmon, is looked for only where the plasmon lies under 5 eV.", "At 633 nm, by axis, ε is −5.1 + 14i along a, −9.8 + 24i along b and 3.0 + 16i along c. Depending on the polarisation, it reflects 56% along a, 65% along b and 47% along c, a contrast of 18 points.", "The absorption of a small sphere of it in water has no strong, clear peak between 0.5 and 5 eV, but rises to 65 μm² per μm³ by 5 eV. The sphere's plasmon needs ε₁ near −3.5 and a small ε₂.", "From 0.52 eV to 3.58 eV, ε₁ is negative for one polarisation and positive for another, and that is the widest of several such stretches. But to count as hyperbolic it has to be larger in size than ε₂ in both, and no such range is 0.05 eV wide. Within that stretch it comes nearest at 2.46 eV, where ε is 0.03 + 9.5i along a, −6.2 + 11i along b and 6.5 + 11i along c.", "The remaining notes are on the crystal's structure and ground state.", "The crystal lies 81 meV per atom above another structure of this formula, one from Alexandria in space group C2/m.", "DFT often gives a metal weak moments that the real one lacks, so this one's may not be real."]}, "run_times": {"this_property": ["r²SCAN single point with independent-particle optics (5 atoms, 864 k-points, 64 bands, k·p interpolation between the k-points, spin-polarised): 3.0 min on 4 vCPUs (Intel Xeon)."]}}